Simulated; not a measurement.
{"formula": "Ti2Nb2VB6", "space_group": "Cmmm", "property": "optical response and colour of a metal", "method": {"name": "r²SCAN", "program": "dft", "known_error": "In our tests on 21 metals, its reflectance near 633 nm missed the measured one by 4 percentage points in the median, but by 19 to 28 in copper, TiN and AuAl₂, and in an earlier test by 38 in VN."}, "notes": ["The spectrum is that of independent particles, without local fields or spin–orbit coupling. The free electrons' damping isn't calculated, but taken as 0.1 eV. The transitions between bands are smeared by 0.1 eV, and their lifetimes, which would smooth peaks and dips, are left out.", "A reflectance is a flat surface's at normal incidence, and the colour is that of its mirror reflection in daylight. They and ε are means over polarisations. The film is free-standing and has that mean ε, and the sunlight is AM1.5G. The sphere is far smaller than the wavelength, and a value for a range is a mean over photon energy.", "The lowest plasmon is taken as the first energy at which ε₁ rises through zero with an ε₂ under 2, or under 5 if that zero is sharp. The strongest peak of energy loss can lie far higher. Over 8 eV ε₁ often grazes zero, so the plasmon can be many eV wide, and another zero could have counted. Its energy hasn't been tested against measurement."], "structure": {"cell": {"a": 3.07, "b": 22.39, "c": 3.236}, "sites": [["Ti", "4i", 0, 0.3051, 0], ["Nb", "4j", 0, 0.1136, 0.5], ["V", "2c", 0.5, 0, 0.5], ["B", "4i", 0, 0.0384, 0], ["B", "4i", 0, 0.4204, 0], ["B", "4j", 0, 0.2284, 0.5]], "relaxed_in": "r²SCAN", "starting_structure": "a calculated one from the Open Quantum Materials Database"}, "values": {"unscreened_plasma_energy_of_free_electrons_eV": 3.21, "least_unscreened_plasma_energy_over_polarisations_eV": 2.55, "polarisation_of_plasmon_and_onset": "along a", "lowest_plasmon_eV": 22.17, "interband_onset_eV": null, "reflectance_percent": {"450 nm": 46, "550 nm": 54, "633 nm": 56, "650 nm": 56}, "permittivity_at_633_nm": {"ε1": 0.97, "ε2": 24}, "interband_ε2": {"0.5 eV": 53, "0.75 eV": 49, "1 eV": 36, "1.25 eV": 32, "1.5 eV": 32, "2 eV": 23, "3 eV": 15, "5 eV": 11}, "colour_CIELAB": {"L*": 78, "a*": 0, "b*": 7, "C*": 7}, "sunlight_absorbed_by_an_opaque_piece_percent": 44, "daylight_through_a_10_nm_film_percent": 22, "width_of_hyperbolic_range_eV": 0.0, "absorption_of_a_small_sphere_in_water_um2_per_um3": {"400 to 700 nm": 13, "700 to 1350 nm": 4.2}, "mean_interband_ε2_from_800_to_2500_nm": 39}, "ground_state": {"method": "r²SCAN", "program": "dft", "energy_above_hull_meV_per_atom": 104, "magnetic_order": "none"}, "notes_on_the_results": {"notes": ["The free electrons' plasma energy is 3.21 eV (3.6 along a, 2.5 along b and 3.3 along c). The plasmon is given for light polarised along a, where the crystal conducts best. That polarisation's ε₁ first rises through zero at 1.08 eV, but with an ε₂ of 26 that is too damped to count as a plasmon. The lowest zero that is sharp, or has little loss, is the plasmon at 22.17 eV.", "For light polarised along a, the ε₂ of the transitions between bands is already over 1 at 0.3 eV, the lowest energy that is looked at, so no onset is given. A clear window, in which it stays under 1 just above the plasmon, is looked for only where the plasmon lies under 5 eV.", "At 633 nm, by axis, ε is 2.4 + 25i along a, −0.46 + 22i along b and 0.98 + 24i along c.", "The absorption of a small sphere of it in water has no strong, clear peak between 0.5 and 5 eV, but rises to 44 μm² per μm³ by 5 eV. The sphere's plasmon needs ε₁ near −3.5 and a small ε₂.", "From 3.97 eV to 5.45 eV, ε₁ is negative for one polarisation and positive for another, and that is the widest of several such stretches. But to count as hyperbolic it has to be larger in size than ε₂ in both, and no such range is 0.05 eV wide. Within that stretch it comes nearest at 5.28 eV, where ε is 0.92 + 10i along a, −0.55 + 11i along b and −2.9 + 9.4i along c."]}, "run_times": {"this_property": ["r²SCAN single point with independent-particle optics (11 atoms, 630 k-points, 315-point k-mesh for the optics, 105 bands, k·p interpolation between the k-points): 2.0 min on 4 vCPUs (Intel Xeon)."]}}